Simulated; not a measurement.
{"formula": "Sc4Cd3Al", "space_group": "P4/mmm", "property": "plasma frequency and Fermi velocity", "method": {"name": "r²SCAN", "program": "The DFT code and BoltzTraP2 26.3.1", "known_error": "In our tests on 28 metals, its plasma frequencies missed the measured ones by 13% in the median and were mostly too high, most of all in the magnets Fe and FeSn, at 1.7 and 2.6 times the measured."}, "notes": ["BoltzTraP2 interpolated the bands from 795 irreducible k-points. The sums over the Fermi surface are at 300 K, without spin–orbit coupling. The plasma frequency is Drude's, unscreened. All electrons are taken to have one mean free path λ, which isn't calculated. Correlations that make electrons heavier are left out."], "structure": {"cell": {"a": 3.474, "c": 14.047}, "sites": [["Sc", "2g", 0, 0, 0.1283], ["Sc", "2g", 0, 0, 0.3822], ["Cd", "1c", 0.5, 0.5, 0], ["Cd", "2h", 0.5, 0.5, 0.2562], ["Al", "1d", 0.5, 0.5, 0.5]], "relaxed_in": "r²SCAN", "starting_structure": "a calculated one from the Alexandria database"}, "values": {"plasma_frequency_eV": 3.36, "rms_fermi_velocity_1e5_m_per_s": 3.46, "resistivity_times_mean_free_path_1e-16_ohm_m2": 16.9, "lowest_plasma_frequency_eV": 2.69, "highest_plasma_frequency_eV": 3.64, "resistivity_times_mean_free_path_along_best_axis_1e-16_ohm_m2": 14.2, "resistivity_times_mean_free_path_along_worst_axis_1e-16_ohm_m2": 27.5}, "ground_state": {"method": "r²SCAN", "program": "dft", "energy_above_hull_meV_per_atom": 4, "magnetic_order": "none"}, "notes_on_the_results": {"notes": ["The plasma frequency is 3.64 eV in the ab plane and 2.69 along c, with a root mean square of 3.36. On their own k-mesh, these sums have 0.76 states per eV and atom at the Fermi level.", "The resistivity times λ is 14.2 × 10⁻¹⁶ Ω m² in the ab plane and 27.5 along c, with a harmonic mean of 16.9."]}, "run_times": {"this_property": ["r²SCAN single point with band energies, 2 runs (8 atoms, 256 k-points): 18 s (bands at 63 k-points) and 23 s (bands at 128 k-points) on 4 vCPUs (Intel Xeon).", "r²SCAN single point with band energies, 5 runs (8 atoms, 256 k-points): from 10 s (bands at 320 k-points) to 28 s (bands at 795 k-points) on 16 vCPUs (Intel Xeon), summing to 89 s.", "BoltzTraP2, band interpolation and Boltzmann transport, 4 runs (8 atoms, 7 bands): from 3 s (63 irreducible k-points) to 7 s (795 irreducible k-points) on 4 vCPUs (AMD EPYC), summing to 22 s.", "Together these used 28 vCPU-minutes."]}}